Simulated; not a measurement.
{"material": "amorphous Ta₇₅Ti₂₅ oxide", "nominal_atomic_percent": {"O": 70.37, "Ta": 22.22, "Ti": 7.41}, "how_its_cells_were_made": "The learned potential PET-MAD-S 1.6 cooled 6 melts of about 99 atoms (starting temperature 4000 to 4400 K) at 88 to 96 K/ps, with its pressure corrected to DFT's, to 45% of their starting temperature, and then to 300 K in a few ps. VASP, in r²SCAN+rVV10 without spin, then relaxed each glass's atoms and volume at 0 K. Springs kept the hot anions from pairing. So fast a quench leaves more disorder than a real glass has, and the composition may really crystallise or unmix.", "cells": 6, "density": {"method": "The volume that VASP's r²SCAN+rVV10 gave after the learned potential's quench.", "known_error": "It was 4% from the measured density (root mean square) in 45 oxide glasses and dense films.", "g_per_cm3": 6.88}, "thermal_conductivity": {"method": "Calculated by the harmonic theory of Allen and Feldman, in r²SCAN+rVV10 without spin, by our plane-wave PAW DFT code. That relaxed each cell's atoms again at its volume, to 0.003 eV/Å, and found its force constants by perturbation theory, at 500 eV and Γ. They were interpolated to 4×4×4 wavevectors, with the long-ranged forces of the Born charges. A mode's diffusivity sums its couplings to the others by the heat flux, and we gave that sum's delta function a Gaussian's standard deviation of 1.1 to 1.2 meV, which is four spacings of the lower half of the modes. The modes have Bose–Einstein statistics, and the structure is frozen at every temperature. Anharmonicity, the long free paths of sound waves, any electrons' heat and a film's interfaces are left out.", "known_error": "It usually reads low, and it failed its check on films. For about 55 bulk oxide glasses at room temperature, it gave a median 0.8 of the measured value, and 0.65 to 1.1 for eight in ten. About a quarter of those were measured as diffusivities, which we multiplied by our own heat capacities. For 19 oxide and nitride films the median was 0.8 too, but that range was 0.5 to 1.6, and it predicted the changes between one laboratory's films no better than assuming none. In–Zn and In–Ga–Zn oxides read 0.45 to 0.75, and no oxide of Hf or Zr could be checked. Other temperatures are nearly unchecked, and the cold values can be much lower still, as Si₃N₄'s was at 100 K.", "numerical_tests": "In tests on three to fourteen oxide cells each, other k-points, a higher cutoff or HSE06 moved the value at 300 K by under 2%. Twice the atoms moved Al₂O₃'s by 2%, and SiO₂'s by −1 ± 8%. VASP's force constants, with our own sum, agreed within 3% in two cells.", "cautions": ["Some of these results are doubtful; see the notes after them."], "at_300_k_w_per_m_k": 0.762, "its_standard_error_over_the_cells": 0.03, "by_cell_at_300_k_w_per_m_k": {"1": 0.791, "2": 0.838, "3": 0.745, "4": 0.615, "5": 0.82, "6": 0.762}, "thermal_diffusivity_at_300_k_mm2_per_s": 0.331, "by_temperature_w_per_m_k": {"100 K": 0.386, "150 K": 0.528, "200 K": 0.63, "250 K": 0.706, "300 K": 0.762, "400 K": 0.835, "500 K": 0.878, "600 K": 0.905}, "notes_on_the_results": {"cautions": ["In cells 2, 3 and 6, some interpolated modes away from Γ are imaginary, and are left out."]}}, "minimum_thermal_conductivity": {"method": "Cahill and Pohl's formula, for comparison, with the speeds of sound from Voigt's averages of VASP's r²SCAN+rVV10 elastic constants. For those a learned potential proposed how the ions follow a strain.", "known_error": "For about 75 oxides and nitrides, the value at 300 K was a median 1.0 times the measured one, and 0.7 to 1.6 for eight in ten. Such cells' Young's moduli average about a fifth under the measured ones, so the speeds are probably a tenth low.", "longitudinal_and_transverse_speeds_km_per_s": [4.35, 2.34], "at_300_k_w_per_m_k": 0.82, "at_high_temperature_w_per_m_k": 0.89}, "thermodynamics": {"method": "Our harmonic sums over the same r²SCAN+rVV10 modes of our DFT code, at constant volume.", "known_error": "They weren't checked against measurements. They leave out anharmonicity, expansion, the glass transition and the configurational entropy.", "heat_capacity_j_per_g_k": {"100 K": 0.14, "150 K": 0.209, "200 K": 0.263, "250 K": 0.303, "300 K": 0.334, "400 K": 0.374, "500 K": 0.398, "600 K": 0.413}, "vibrational_entropy_at_300_k_j_per_k_and_mole_of_atoms": 19.8, "zero_point_energy_mev_per_atom": 72.2}, "vibrations": {"method": "Our sums over the same harmonic r²SCAN+rVV10 modes and Allen–Feldman diffusivities of our DFT code, with the cells pooled. A participation ratio is 1 where all atoms share a mode's energy equally.", "known_error": "They weren't checked against measurements. In four cells of various glasses, VASP's wavenumbers agreed within about 5 cm⁻¹ (root mean square). So small a cell describes the lowest band poorly, and overstates a localised mode's participation ratio.", "columns": ["per cent of the modes", "their mean diffusivity in mm²/s", "per cent of the conductivity at 300 K", "their mean participation ratio at Γ", "per cent of the infrared intensity at Γ, by the Born charges of every cell"], "by_wavenumber_per_cm": {"0 to 100": [10.2, 0.541, 22.3, 0.25, 0.7], "100 to 200": [16.9, 0.358, 23.8, 0.37, 5.1], "200 to 300": [16.6, 0.325, 19.7, 0.41, 12.8], "300 to 400": [14.3, 0.292, 13.7, 0.38, 14.5], "400 to 500": [12.6, 0.22, 7.9, 0.3, 12.2], "500 to 600": [7.8, 0.218, 4.1, 0.21, 18.1], "600 to 700": [9.0, 0.247, 4.3, 0.22, 24.3], "700 to 800": [4.0, 0.209, 1.3, 0.18, 6.7], "800 to 900": [3.8, 0.406, 1.9, 0.23, 3.2], "900 to 1000": [4.0, 0.245, 0.9, 0.15, 2.2], "1000 to 1100": [0.7, 0.073, 0.0, 0.1, 0.2]}}, "dielectric_response": {"method": "Perturbation theory in r²SCAN+rVV10 by our DFT code, on a shifted 2×2×2 mesh, with the ions' part from the harmonic modes at Γ. One soft mode can dominate that part in a cell, so these are medians over every cell.", "known_error": "These weren't themselves checked against measurements. In 356 oxide cells both constants were a median 2% above those of a method in VASP, whose static constant erred by about 25% against measured oxides. That one was 1.6 to 1.8 times too high for five of nine films with much La or Zr, and only 0.4 to 0.6 of the four highest measured constants, those of Nb₂O₅, SrTa₂O₆, LaLuO₃ and a bismuth borate.", "electronic_dielectric_constant": 4.7, "static_dielectric_constant": 23.6, "mean_born_charges_e": {"O": -2.58, "Ta": 6.36, "Ti": 5.29}}, "run_times": ["r²SCAN+rVV10 relaxation, perturbation theory with a field and Allen–Feldman sums in our DFT code, 6 runs (98 to 101 atoms): 411 to 704 s each on 16 vCPUs (AMD EPYC)."]}